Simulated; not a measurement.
{"formula": "Eu3V2O8", "space_group": "C2", "property": "band gap", "method": {"name": "HSE06, without phonons or spin–orbit coupling", "program": "our DFT code", "known_error": "In our tests on three rock-salt chalcogenides of divalent europium, HSE06's gap was 1 to 1.5 eV narrower than the measured one, and we have no test on its other compounds."}, "notes": ["With divalent europium this gap depends on the code: VASP's is usually about 0.3 eV narrower than our DFT code's.", "HSE06 with spin–orbit coupling isn't set up here for magnets.", "Coordinates of k are in the reciprocal axes of the conventional cell.", "The remaining notes are on the crystal's structure and ground state.", "r²SCAN can make the volume of a compound of divalent Eu 5% too small.", "r²SCAN puts europium's filled 4f states too high, so the real gap may be much wider than r²SCAN's.", "r²SCAN can choose the wrong magnetic order, or give one to a crystal that really has none."], "caution": "The crystal's structure or ground state is in some doubt; see the notes after the results.", "values": {"band_gap_eV": 1.38, "gap_type": "direct", "valence_top_at": "zone-boundary point k = (0.5, 0.5, 0)", "conduction_bottom_at": "zone-boundary point k = (0.5, 0.5, 0)", "least_direct_gap_eV": 1.38, "band_gap_with_spin_orbit_eV": null}, "structure": {"cell": {"a": 9.759, "b": 5.519, "c": 7.316, "beta": 115.99}, "sites": [["Eu", "2a", 0, 0, 0], ["Eu", "4c", 0.1991, 0.9446, 0.602], ["V", "4c", 0.0956, 0.4497, 0.784], ["O", "4c", 0.0355, 0.2196, 0.3212], ["O", "4c", -0.0039, 0.7255, 0.2926], ["O", "4c", 0.1706, 0.3988, 0.0404], ["O", "4c", 0.2369, 0.4237, 0.702]], "relaxed_in": "r²SCAN", "starting_structure": "a calculated one from the Open Quantum Materials Database"}, "ground_state": {"method": "r²SCAN", "program": "our DFT code", "energy_above_hull_meV_per_atom": 22, "band_gap_eV": 0.21, "magnetic_order": "ferromagnetic"}, "notes_on_the_results": {"notes": ["Both edges belong to the majority spin.", "The valence bands are as high at a point near k = (0.57, 0, 0.01), to within 0.01 eV.", "The remaining notes are on the crystal's structure and ground state.", "The crystal's relaxation moved far from the starting structure."]}, "run_times": {"this_property": ["Our DFT code, HSE06 single point with band energies (13 atoms, 45 k-points, bands at 8 k-points, spin-polarised): 39 s on 16 vCPUs (AMD EPYC)."]}}